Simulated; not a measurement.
{"subject": "A step of wet etching: the In–As bond of In(OH)₂(H₂O)–AsH₂, attacked in water by water, with 1 further water molecule", "context": "The cluster is a free molecule that stands for one site of InAs, with no lattice to hold it. A metal starts with at most four neighbours here, fewer than it has in many solids, and so may react far more easily than its film. Its levels include its uptake of water, which is taken to be fast, so they aren't like for like with a nonmetal's. It can take up only the case's own few waters, which it shares with any second metal, so it may still have too few. The etchant is met in rinses and every aqueous bath. Clusters and etchants are crossed systematically, so this needn't be a workable etch, and one step's rate isn't a film's etch rate.", "cluster_smiles": "[OH][In:1]([OH])(<-[OH2])[AsH2:2]", "etchant_smiles": "[OH2:3]", "numbered_atoms": "1 is the centre, 2 leaves it, and 3 or an atom like it attacks. Protons on N, O, S and halogens are free to move, so the names are of the starting forms.", "total_charge": 0, "method": {"search": "A learned potential (OrbMol-v2), with a correction for the solvent that we fitted to DFT, searched at random for the complexes, intermediates and saddles, with protons passing directly or by way of the other molecules. It kept only paths on which the named etchant breaks the named bond, though a water may bind the centre too, and which leave the cluster's other bonds whole. So an attack by another of the molecules, on another bond or on a capping group may be faster. Most of that search ran on a quicker network that we taught to copy the potential, which then refined the lowest. A second search tried more of the waters on each metal, and other ways of sharing them and their protons, at the minima and saddles of the likelier paths, and a third did so again at those that then seemed to decide the barrier. DFT converged those that seemed clearly lower, and ωB97M-V chose among them. B3LYP-D4 binds each of a metal's ligands about 10 kJ/mol more weakly than ωB97M-V. That, and its liking for H₃O⁺, were then allowed for in choosing those forms, the paths and the side wells. All structures are closed shells, so no path by way of radicals, or of the solid's own electrons and holes, was searched.", "structures_and_vibrations": "B3LYP-D4 in PySCF, in a C-PCM continuum of water with SMD's radii (but at least 2 Å for metals), then converged the lowest candidates, followed each saddle downhill to both its ends by relaxations in short steps, and gave the vibrations, by differences of its forces. Its basis is def2-SVP on H to F, and def2-TZVP on heavier atoms without the main groups' f functions, with diffuse functions on N, chalcogens and halogens. Every structure, vibration and energy here is from DFT or beyond. ", "energies": "Final energies are single points by PySCF, in the def2-TZVPD basis with density fitting, in SMD's continuum of water at 25 °C, with SMD18's radii for Br and I and at least 2 Å for each metal. Elements past Kr have def2's scalar-relativistic core potentials, and there is no other relativity, no spin–orbit coupling and no counterpoise correction. The second continuum is C-PCM, with 1.2 times the van der Waals radii (1.32 Å for H, and at least 2.4 Å for metals) and no surface tensions. The values in a vacuum are on the same structures. There most ions with two or more negative charges don't bind their last electrons, which only the basis holds in. CCSD(T) is a composite estimate of its basis limit in a vacuum, with ωB97M-V's solvation energy added: Hartree–Fock in quadruple zeta, MP2's correlation extrapolated from triple and quadruple zeta (both by PySCF), and Psi4's DLPNO-CCSD(T) less its local MP2 in triple zeta, with its normal cut-offs, but for a tight one on pairs and looser ones on triples. The bases are jun-cc-pV(n+d)Z for H, B to F and Al to Cl, cc-pwCVnZ for the d block, and aug-cc-pwCVnZ less its highest diffuse shell for the heavier p block, with core potentials from Cu on. The d block's outer cores and the heavier p block's d shells are correlated, and other cores are frozen. On 14 small reactions of ours, the local approximation was 0.014 eV (0.6% of their mean size) from canonical CCSD(T) on average, and at most 0.04 eV (3%), and bound every complex a little too weakly.", "charges_and_bond_orders": "Charges, Wiberg's bond orders (both in intrinsic atomic orbitals) and frontier levels are ωB97M-V's in SMD. Atoms are numbered by their lines in that point's own structure, and angles are in degrees.", "free_energies": "A free energy adds to each method's energy the zero-point and thermal terms of a rigid rotor and harmonic oscillator, with Grimme's free-rotor entropy for soft modes, at 1 mol/L. Each state is the lowest arrangement that was found for it, with no symmetry number or entropy of conformers, so values are for one bond. Changes of conformer and of hydrogen bonds, the moves of protons away from an intermediate's centre or within the reactants' and products' complexes, and a metal's uptake of water are all taken to be fast.", "barriers_and_rates": "The barrier is the largest rise in free energy along the path, from the separate reactants, their complex, or any intermediate that is reached before that rise's top. B3LYP-D4, with estimated thermal terms, judges which minima off the path are so reached. But where such a minimum seemed deep enough to raise the barrier, and its way in lay within about 30 kJ/mol of that top, ωB97M-V at 25 °C settles it for all methods. Every method's barrier is along the path that is lowest by ωB97M-V, which needn't be its own lowest. Rates are Eyring's, with no tunnelling or recrossing. The continuum is that of pure water at 25 °C at every temperature, which is a rough stand-in for a hot or concentrated bath, and its own entropy is counted in the energy. Bringing molecules together costs a gas's entropy here, so a barrier from the separate reactants probably grows too fast with temperature, by roughly 15 kJ/mol in 100 K, and these rates give no reliable activation energy."}, "known_errors": "These calculations missed their check against measurements, in every method. On 31 measured rates of molecules in water, ωB97M-V's barriers are 13 kJ/mol (17%) off on average, which is over a hundredfold in rate. It orders 49 of 53 clearly different pairs of molecules' rates rightly, but its differences are about as far off as the measured ones are large. Against 19 etch rates of Si, Ge and their compounds, each taken as one site's barrier, it's 27 kJ/mol (30%) off, and orders only 16 of 21 clear pairs rightly, so it doesn't predict selectivities. Its 22 activation energies are 30 kJ/mol (51%) too low on average. No molecule tested an oxidation, fluoride's attack on Si, or any bond of Si or Ge but Si–O, and nothing tested HfO₂, ZrO₂, a low-k film or any III–V compound but AlN. For metals, ωB97M-V's barriers are 15 kJ/mol (29%) too low on average for eight exchanges on dissolved Al and Ga. Against nine etch rates of metals' oxides they are 44 (54%) too low, and order only 8 of 14 clear pairs rightly. In our own tests, three new searches in place of the one, with an earlier and less thorough way of following them up, moved 102 barriers by 4 kJ/mol (6%) on average, 13 of them by over 10, and by at most 26. Converging and vibrating the structures again in a triple-zeta basis on every atom moved 21 smaller cases' barriers by 1.2 kJ/mol (1.4%) on average, and by at most 4. The forces leave out the grid's response. Adding it, on a finer grid, moved 34 structures' free energies by 0.3 kJ/mol on average (0.4% of a typical barrier), and by at most 3.", "separate_reactants": {"about": "The zero of every level is the cluster alone at 1 mol/L, and the etchant together with its waters at 27.7 mol/L, which is pure water's 55.3 shared among such clusters, each in the continuum. Its metal has taken up no more water there, so the other levels include any that it then binds.", "cluster": {"centre": "In2", "centre's_charge": 1.33, "centre's_neighbours": [{"atoms": "In2–As5", "group": "AsH₂, which leaves", "length_ang": 2.59, "bond_order": 0.94, "charge": -0.16}, {"atoms": "In2–O1", "group": "OH", "length_ang": 2.078, "bond_order": 0.55, "charge": -1.02, "hydrogen_bonds_accepted": 0, "angle_from_the_leaving_atom": 128}, {"atoms": "In2–O3", "group": "OH₂", "length_ang": 2.346, "bond_order": 0.23, "charge": -0.73, "hydrogen_bonds_accepted": 0, "angle_from_the_leaving_atom": 106}, {"atoms": "In2–O4", "group": "OH", "length_ang": 2.08, "bond_order": 0.55, "charge": -1.02, "hydrogen_bonds_accepted": 0, "angle_from_the_leaving_atom": 128}], "highest_filled_eV": -8.872, "lowest_empty_eV": 0.272}, "etchant_with_its_waters": {"molecules": "2 H₂O", "highest_filled_eV": -11.431}}, "mechanism": "hydrolysis, in which the metal's uptake of water isn't counted as a step of its own", "lowest_path_found": [{"point": "the reactants' complex", "molecules": "AsInH₆O₃ + 2 H₂O", "free_energy_at_25_C_kJ_per_mol": {"ωB97M-V": 0.7, "PBE0-D3(BJ)": -7.4, "r²SCAN-D4": -10.3, "LC-ωPBE-D3(BJ)": 2.2, "CCSD(T)": 5.6, "ωB97M-V in C-PCM": -10.5}, "energy_without_thermal_terms_by_ωB97M-V_kJ_per_mol": -54.0, "centre": "In2", "centre's_charge": 1.33, "centre's_neighbours": [{"atoms": "In2–As5", "group": "AsH₂, which leaves", "length_ang": 2.587, "bond_order": 0.95, "charge": -0.15}, {"atoms": "In2–O1", "group": "OH", "length_ang": 2.103, "bond_order": 0.5, "charge": -0.96, "hydrogen_bonds_accepted": 1, "angle_from_the_leaving_atom": 126}, {"atoms": "In2–O3", "group": "OH₂", "length_ang": 2.281, "bond_order": 0.28, "charge": -0.77, "hydrogen_bonds_accepted": 0, "angle_from_the_leaving_atom": 111}, {"atoms": "In2–O4", "group": "OH", "length_ang": 2.104, "bond_order": 0.5, "charge": -0.96, "hydrogen_bonds_accepted": 1, "angle_from_the_leaving_atom": 127}], "imaginary_modes_counted_as_real_per_cm": ["4i"]}, {"point": "saddle 1", "what": "Between the two ends of its descents, H14 moves from O6 to As5, H16 moves from O3 to O7 and H17 moves from O7 to O6.", "unstable_mode_per_cm": "1070i", "that_mode_mostly_changes": ["O6–H14", "As5–H14"], "free_energy_at_25_C_kJ_per_mol": {"ωB97M-V": 104.8, "PBE0-D3(BJ)": 87.6, "r²SCAN-D4": 83.6, "LC-ωPBE-D3(BJ)": 87.2, "CCSD(T)": 113.8, "ωB97M-V in C-PCM": 110.1}, "energy_without_thermal_terms_by_ωB97M-V_kJ_per_mol": 71.2, "centre": "In2", "centre's_charge": 1.41, "centre's_neighbours": [{"atoms": "In2–As5", "group": "AsH₃, which leaves", "length_ang": 2.605, "bond_order": 0.73, "charge": 0.04}, {"atoms": "In2–O1", "group": "OH", "length_ang": 2.085, "bond_order": 0.55, "charge": -1.02, "hydrogen_bonds_accepted": 0, "angle_from_the_leaving_atom": 118}, {"atoms": "In2–O3", "group": "OH", "length_ang": 2.11, "bond_order": 0.48, "charge": -0.95, "hydrogen_bonds_accepted": 1, "angle_from_the_leaving_atom": 106}, {"atoms": "In2–O4", "group": "OH", "length_ang": 2.088, "bond_order": 0.55, "charge": -1.02, "hydrogen_bonds_accepted": 0, "angle_from_the_leaving_atom": 118}], "other_changing_bonds": [{"atoms": "As5–H14", "length_ang": 1.709, "bond_order": 0.61}, {"atoms": "O6–H14", "length_ang": 1.324, "bond_order": 0.32}]}, {"point": "intermediate 1", "what": "an intermediate with the bond whole, and no new group other than water on the metal", "molecules": "AsInH₈O₄ + H₂O", "free_energy_at_25_C_kJ_per_mol": {"ωB97M-V": 50.9, "PBE0-D3(BJ)": 54.9, "r²SCAN-D4": 44.0, "LC-ωPBE-D3(BJ)": 40.9, "CCSD(T)": 54.1, "ωB97M-V in C-PCM": 56.7}, "energy_without_thermal_terms_by_ωB97M-V_kJ_per_mol": 9.5, "centre": "In2", "centre's_charge": 1.48, "centre's_neighbours": [{"atoms": "In2–As5", "group": "AsH₃, which leaves", "length_ang": 2.816, "bond_order": 0.46, "charge": 0.28}, {"atoms": "In2–O1", "group": "OH", "length_ang": 2.097, "bond_order": 0.5, "charge": -0.96, "hydrogen_bonds_accepted": 1, "angle_from_the_leaving_atom": 94}, {"atoms": "In2–O3", "group": "OH₂", "length_ang": 2.338, "bond_order": 0.24, "charge": -0.75, "hydrogen_bonds_accepted": 0, "angle_from_the_leaving_atom": 180}, {"atoms": "In2–O4", "group": "OH", "length_ang": 2.077, "bond_order": 0.56, "charge": -1.01, "hydrogen_bonds_accepted": 0, "angle_from_the_leaving_atom": 95}, {"atoms": "In2–O7", "group": "OH", "length_ang": 2.074, "bond_order": 0.56, "charge": -1.01, "hydrogen_bonds_accepted": 0, "angle_from_the_leaving_atom": 95}], "imaginary_modes_counted_as_real_per_cm": ["40i"]}, {"point": "saddle 2", "what": "Between the two ends of its descents, In2–As5 breaks.", "unstable_mode_per_cm": "33i", "that_mode_mostly_changes": ["In2–As5"], "free_energy_at_25_C_kJ_per_mol": {"ωB97M-V": 57.7, "PBE0-D3(BJ)": 73.0, "r²SCAN-D4": 57.2, "LC-ωPBE-D3(BJ)": 55.6, "CCSD(T)": 62.7, "ωB97M-V in C-PCM": 64.5}, "energy_without_thermal_terms_by_ωB97M-V_kJ_per_mol": 26.2, "centre": "In2", "centre's_charge": 1.52, "centre's_neighbours": [{"atoms": "In2–As5", "group": "AsH₃, which leaves", "length_ang": 3.391, "bond_order": 0.19, "charge": 0.18}, {"atoms": "In2–O1", "group": "OH", "length_ang": 2.062, "bond_order": 0.56, "charge": -1.01, "hydrogen_bonds_accepted": 0, "angle_from_the_leaving_atom": 77}, {"atoms": "In2–O3", "group": "OH", "length_ang": 2.065, "bond_order": 0.56, "charge": -1.01, "hydrogen_bonds_accepted": 0, "angle_from_the_leaving_atom": 78}, {"atoms": "In2–O4", "group": "OH", "length_ang": 2.08, "bond_order": 0.55, "charge": -1.02, "hydrogen_bonds_accepted": 0, "angle_from_the_leaving_atom": 170}, {"atoms": "In2–O6", "group": "OH₂", "length_ang": 2.37, "bond_order": 0.22, "charge": -0.72, "hydrogen_bonds_accepted": 0, "angle_from_the_leaving_atom": 93}, {"atoms": "In2–O7", "group": "OH₂", "length_ang": 2.372, "bond_order": 0.22, "charge": -0.72, "hydrogen_bonds_accepted": 0, "angle_from_the_leaving_atom": 76}]}, {"point": "the products' complex", "molecules": "InH₇O₅ + AsH₃", "free_energy_at_25_C_kJ_per_mol": {"ωB97M-V": 51.9, "PBE0-D3(BJ)": 65.2, "r²SCAN-D4": 51.5, "LC-ωPBE-D3(BJ)": 48.5, "CCSD(T)": 54.5, "ωB97M-V in C-PCM": 61.4}, "energy_without_thermal_terms_by_ωB97M-V_kJ_per_mol": 18.7, "centre": "In2", "centre's_charge": 1.58, "centre's_neighbours": [{"atoms": "In2–As5", "group": "AsH₃, which leaves", "length_ang": 4.147, "bond_order": 0.04, "charge": 0.13}, {"atoms": "In2–O1", "group": "OH", "length_ang": 2.067, "bond_order": 0.56, "charge": -1.01, "hydrogen_bonds_accepted": 0}, {"atoms": "In2–O3", "group": "OH", "length_ang": 2.061, "bond_order": 0.58, "charge": -1.01, "hydrogen_bonds_accepted": 0}, {"atoms": "In2–O4", "group": "OH", "length_ang": 2.066, "bond_order": 0.56, "charge": -1.01, "hydrogen_bonds_accepted": 0}, {"atoms": "In2–O6", "group": "OH₂", "length_ang": 2.352, "bond_order": 0.23, "charge": -0.72, "hydrogen_bonds_accepted": 0}, {"atoms": "In2–O7", "group": "OH₂", "length_ang": 2.341, "bond_order": 0.23, "charge": -0.72, "hydrogen_bonds_accepted": 0}], "imaginary_modes_counted_as_real_per_cm": ["103i"]}], "barrier": {"at_25_C_kJ_per_mol": {"ωB97M-V": 104.8, "PBE0-D3(BJ)": 95.0, "r²SCAN-D4": 93.9, "LC-ωPBE-D3(BJ)": 87.2, "CCSD(T)": 113.8, "ωB97M-V in C-PCM": 120.6}, "range_over_the_methods_kJ_per_mol": 33.4, "that_range_as_percent_of_ωB97M-V's_barrier": 32, "by_ωB97M-V_it_runs": "from the separate reactants to saddle 1", "its_parts_by_ωB97M-V_kJ_per_mol": {"energy_in_a_vacuum": 62.6, "the_continuum": 8.6, "zero_point_energy": -6.1, "thermal_enthalpy": -4.3, "minus_T_times_entropy": 44.0}, "the_same_rise_by_the_structures'_B3LYP-D4_kJ_per_mol": 93.9}, "rates": [{"celsius": 25, "barrier_by_ωB97M-V_kJ_per_mol": 104.8, "log10_of_the_rate_per_second_in_pure_water": {"ωB97M-V": -5.6, "PBE0-D3(BJ)": -3.8, "r²SCAN-D4": -3.7, "LC-ωPBE-D3(BJ)": -2.5, "CCSD(T)": -7.2, "ωB97M-V in C-PCM": -8.3}}, {"celsius": 80, "barrier_by_ωB97M-V_kJ_per_mol": 113.1, "log10_of_the_rate_per_second_in_pure_water": {"ωB97M-V": -3.9, "PBE0-D3(BJ)": -1.3, "r²SCAN-D4": -1.0, "LC-ωPBE-D3(BJ)": -1.3, "CCSD(T)": -5.2, "ωB97M-V in C-PCM": -5.0}}, {"celsius": 160, "barrier_by_ωB97M-V_kJ_per_mol": 125.3, "log10_of_the_rate_per_second_in_pure_water": {"ωB97M-V": -2.2, "PBE0-D3(BJ)": -0.1, "r²SCAN-D4": 0.4, "LC-ωPBE-D3(BJ)": 0.0, "CCSD(T)": -3.3, "ωB97M-V in C-PCM": -2.8}}], "net_reaction": {"about": "That bond's reaction with the neutral reagent, between separate molecules in the continuum with no explicit water, each at 1 mol/L but for water, which is pure. Against eight measured equilibria, ωB97M-V's net reactions are 28 kJ/mol (109%) too favourable for the four in which HF replaces a borate's OH, and 6 (47%) off on average for the rest.", "smiles": "O + [OH][In]([OH])(<-[OH2])[AsH2] >> [AsH3] + [OH][In]([OH])([OH])<-[OH2]", "free_energy_at_25_C_kJ_per_mol": {"ωB97M-V": 39.3, "PBE0-D3(BJ)": 50.1, "r²SCAN-D4": 41.3, "LC-ωPBE-D3(BJ)": 35.0, "CCSD(T)": 39.5, "ωB97M-V in C-PCM": 41.1}, "energy_without_thermal_terms_by_ωB97M-V_kJ_per_mol": 62.0}, "starts_in_the_search": 11014, "doubts": ["Some of these results are doubtful; see the notes after them."], "series": ["In(OH)₂(H₂O) bound to an element of group V, in which what changes is the group that leaves", "M(OH)₂(H₂O)–AsH₂, in which what changes is the element M", "In(OH)₂(H₂O)–AsH₂ with each etchant"], "structures_ang": {"the separate cluster": ["O -0.539 2.284 -0.703", "In -0.107 0.570 0.389", "O -0.529 -0.839 -1.438", "O -1.982 0.349 1.265", "As 2.180 -0.184 1.342", "H 0.273 2.638 -1.095", "H -0.407 -1.780 -1.226", "H -1.444 -0.767 -1.762", "H -1.946 -0.334 1.951", "H 2.767 -0.292 -0.064", "H 1.734 -1.646 1.341"], "the reactants' complex": ["O -1.487 -0.652 1.260", "In -0.533 -0.674 -0.614", "O 0.239 1.454 -0.327", "O 1.326 -1.492 -0.066", "As -1.712 -0.914 -2.905", "O -1.171 1.895 1.941", "O 2.805 0.704 0.087", "H -2.414 -0.918 1.165", "H -0.180 1.789 0.511", "H 1.626 -2.116 -0.745", "H 2.369 -0.200 0.067", "H -2.575 -2.063 -2.387", "H -0.630 -1.866 -3.412", "H -0.652 1.952 2.757", "H -1.363 0.918 1.813", "H 1.212 1.372 -0.135", "H 3.139 0.811 0.991"], "saddle 1": ["O -3.312 -0.474 -0.947", "In -1.402 -0.942 -0.254", "O -0.202 -0.399 -1.903", "O -1.391 -3.027 -0.147", "As -0.456 0.394 1.773", "O 2.016 1.912 0.929", "O 2.075 0.794 -1.423", "H -3.952 -0.568 -0.225", "H -0.114 -1.145 -2.516", "H -0.645 -3.317 0.400", "H 2.204 1.429 -2.143", "H -1.583 1.217 2.336", "H -0.262 -0.589 2.896", "H 0.954 1.294 1.421", "H 2.788 1.594 1.428", "H 1.198 0.326 -1.625", "H 2.084 1.499 0.000"], "intermediate 1": ["O 0.499 0.393 1.459", "In -0.190 0.095 -0.499", "O -2.314 0.619 0.323", "O -1.029 -1.753 -0.941", "As 2.362 -0.531 -1.513", "O -1.685 0.319 2.927", "O -0.466 1.763 -1.700", "H 1.297 -0.133 1.616", "H -2.272 0.542 1.316", "H -1.872 -0.576 3.247", "H -0.772 0.272 2.511", "H 3.532 0.312 -1.072", "H 2.579 -0.487 -3.004", "H 2.928 -1.899 -1.225", "H -2.558 1.540 0.138", "H -0.337 -2.331 -1.296", "H 0.299 1.853 -2.288"], "saddle 2": ["O 1.617 1.394 -0.272", "In 0.688 -0.430 -0.522", "O -0.736 -1.863 -0.092", "O 1.933 -1.313 -1.936", "As -1.563 1.310 1.322", "O 1.850 -1.172 1.405", "O -0.729 0.558 -2.147", "H 1.118 1.916 0.374", "H -1.375 -1.487 0.531", "H 2.777 -0.882 1.425", "H 1.632 -2.215 -2.118", "H -1.269 2.554 2.148", "H -2.603 0.766 2.291", "H -2.586 2.005 0.435", "H 1.882 -2.140 1.488", "H -1.241 -0.109 -2.634", "H -1.395 1.108 -1.700"], "the products' complex": ["O 1.607 -0.066 -0.908", "In -0.277 0.777 -0.809", "O -1.336 1.281 -2.504", "O -1.108 1.183 1.039", "As 0.288 -2.321 1.889", "O 0.800 2.867 -0.893", "O -1.373 -1.289 -0.894", "H 1.575 -0.935 -0.479", "H -1.010 2.125 -2.852", "H 1.446 2.983 -0.176", "H -0.938 0.425 1.620", "H 0.237 -3.459 2.899", "H 0.276 -1.230 2.950", "H 1.806 -2.341 1.774", "H 0.187 3.617 -0.809", "H -1.021 -1.825 -0.150", "H -1.159 -1.793 -1.697"]}, "notes_on_the_results": {"doubts": ["For the products' complex: a further imaginary mode of 103i cm⁻¹ remained, though it was pushed along that mode and relaxed again."]}, "run_times": ["search by a learned potential (OrbMol-v2) plus a model of solvation, 5 runs (6 to 17 atoms): 49 to 1,147 s each on 16 vCPUs (AMD EPYC, Intel Xeon).", "convergence of saddles, with the descents to their ends, by B3LYP-D4 in C-PCM water, in PySCF, 3 runs (17 atoms): 482 to 925 s each on 8 vCPUs (AMD EPYC, Intel Xeon).", "relaxation of the lowest candidates by B3LYP-D4 in C-PCM water, in PySCF, 6 runs (17 atoms): 137 to 334 s each on 8 vCPUs (AMD EPYC, Intel Xeon).", "vibrations by B3LYP-D4 in C-PCM water, in PySCF, 6 runs (17 atoms): 259 to 537 s each on 16 vCPUs (AMD EPYC, Intel Xeon).", "def2-TZVPD single points in PySCF, in four functionals in SMD water, and in ωB97M-V also in C-PCM and a vacuum, 13 runs (3 to 17 atoms): 18 to 557 s each on 4 vCPUs (AMD EPYC, Intel Xeon).", "relaxation of the lowest candidates by B3LYP-D4 in C-PCM water, in PySCF, 5 runs (3 to 11 atoms): 16 to 184 s each on 4 vCPUs (AMD EPYC, Intel Xeon).", "vibrations by B3LYP-D4 in C-PCM water, in PySCF, 5 runs (3 to 11 atoms): 7 to 252 s each on 4 vCPUs (AMD EPYC).", "search by a learned potential (OrbMol-v2) plus a model of solvation, 4 runs (3 to 10 atoms): 10 to 211 s each on 4 vCPUs (AMD EPYC)."]}